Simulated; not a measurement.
{"what": "The passage of one Ag atom through monolayer 1H-TaS₂ with no defect.", "series": ["Metals through monolayer 1H-TaS₂ with no defect (the metal changes)", "Ag through openings in monolayer 1H-TaS₂ (the opening changes)", "Ag through sheets with no defect (the sheet changes)"], "method": "Plane-wave PAW DFT in our DFT code, with a smooth cutoff about 420 eV, Gaussian smearing of 0.1 eV, a dipole correction and a search for lower electronic states at each minimum and top. Structures, and every value that names no other method, are from rev-vdW-DF2 on a shifted 2×2 k-mesh, at its own lattice constant. The values of r²SCAN+rVV10, RPBE are single points at those structures, and not their own minima or saddles. RPBE has no dispersion. In our tests r²SCAN+rVV10 made cells of this sheet magnetic with no guest, which is probably false and makes that method's values noisy. Each value under energies includes the change that rev-vdW-DF2 gave on a shifted 4×4 k-mesh. The periodic cell is neutral, with one guest, and the sheet free-standing, with no substrate, metal film or field. Energies are static, with no zero-point or thermal terms, and with collinear spin and no spin–orbit coupling.", "search": "The learned potential PET-MAD-S 1.6 proposed the structures: it dropped the atom on up to ten spots of each face (or of one, where they're alike) and put it at 16 random places in the sheet, all within 2.5 Å of the cell's middle, and relaxed 11 ways through, of which 2 had their minima relaxed in DFT. The minima and tops given here were then relaxed in rev-vdW-DF2, with every atom free and the cell fixed, the tops by a climbing elastic band. The atom was also dropped on any of the usual sites that those lacked in rev-vdW-DF2 itself. The path is the lowest over all those hops, which may be joined through copies by symmetry. Hops that looked far lower than the highest weren't climbed. No path was tried on which the atom stays behind in place of one of the sheet's, so a lower route may exist. The landings and the path were chosen on the coarser k-mesh. In choosing the deepest minimum, one more within 0.15 eV of the lowest was also compared on the finer one.", "lab_check": "The barriers are unchecked, as we found no measured one for a metal's passage through a known opening. Against related measurements, mostly on supported sheets or bulk crystals, r²SCAN+rVV10 missed two of our marks. Taking a top under the free atom's energy plus 0.3 eV as passable, it gave 4 of 5 reported outcomes (3 of them inferred with DFT's help), but not the only one that was blocked, Au at bilayer silica. For K on graphene it gave a binding 46% (0.46 eV) stronger, and a height just over 7% lower, than those on graphite, against marks of 25% and 7%. It met our marks on 6 bond lengths in graphene's holes (1.2% off on average; 4 are EXAFS fits of N-doped carbon powders) and on adatoms' sites and magnetism (5 of 6 right, but not Co's site).", "known_errors": "The search can miss a lower path or minimum. A second one, with other random starts and twice the effort, moved 5 of 58 random cases' barriers by over 0.1 eV: one down by 0.4 eV (53%), and four up by 8 to 14%. Another learned potential led DFT to a barrier over 0.1 eV lower in 2 of 27 (by 4 to 5%), and to such a deeper minimum in 1 of 28 (by 7% of its binding). Cells about twice as large moved 10 barriers by 0.05 eV on average (1.5% of their mean, but 45% of the smallest), and their binding energies by up to 7%, though the cases that depend most on the k-mesh weren't among them. In 4 cases VASP, on the same structures, differed by up to 0.02 eV in the barrier (at most 8%) and up to 0.13 eV in the binding energy (29% of that one).", "definitions": "A minimum counts if the guest has pulled none of the sheet's atoms from its place, or else only where no other was found. A landing is the lowest such one that an atom dropped from that side relaxed into, which can lie within the sheet, or at which the proposed paths stopped at over 2.1 Å from the middle on that side, if the way from there has the same top. A barrier is the path's top over that landing, so it leaves out the energy to get away again afterwards. The binding energy is the free atom's and the empty sheet's, less that of the deepest minimum that counts, which needn't lie on the path. A height is over the sheet's middle plane, as that lies about the atom. The solid metal is fcc Ag.", "empty_sheet": {"cell": "Ta16S32", "unstrained_lattice_constant_A": 3.325, "faces_are_alike": true, "widest_straight_channel_radius_to_the_nuclei_A": 1.92, "cell_moment_muB": {"rev-vdW-DF2": 0.0, "r²SCAN+rVV10": 0.02, "RPBE": 0.05}, "work_function_of_the_upper_face_eV": 6.12}, "free_atom_moment_muB": {"rev-vdW-DF2": 1.0, "r²SCAN+rVV10": 1.0, "RPBE": 1.0}, "energies": {"barrier_from_above_eV": {"rev-vdW-DF2": 4.22, "r²SCAN+rVV10": 4.5, "RPBE": 4.26}, "binding_energy_eV": {"rev-vdW-DF2": 2.03, "r²SCAN+rVV10": 2.07, "RPBE": 1.35}, "top_over_the_free_atom_eV": {"rev-vdW-DF2": 2.19, "r²SCAN+rVV10": 2.43, "RPBE": 2.91}, "deepest_minimum_over_the_solid_metal_eV": {"rev-vdW-DF2": 0.73}, "top_over_the_solid_metal_eV": {"rev-vdW-DF2": 4.95}}, "agreement": {"barrier_from_above": "The 3 functionals span 0.28 eV (7% of rev-vdW-DF2's value), and agree on the sign.", "binding_energy": "The 3 functionals span 0.72 eV (35% of rev-vdW-DF2's value), and agree on the sign.", "top_over_the_free_atom": "The 3 functionals span 0.72 eV (33% of rev-vdW-DF2's value), and agree on the sign."}, "rates": {"about": "log₁₀ of the passages a second of an atom at the upper landing, by Arrhenius's law with an assumed, and not calculated, attempt frequency of 10¹³ per second. It leaves out getting away on the far side, and the atom's leaving by easier ways.", "at_100_C": {"rev-vdW-DF2": -44.0, "r²SCAN+rVV10": -47.8, "RPBE": -44.5, "spread_in_decades": 3.8}, "at_400_C": {"rev-vdW-DF2": -18.6, "r²SCAN+rVV10": -20.7, "RPBE": -18.9, "spread_in_decades": 2.1}}, "landing_from_above": {"height_A": 3.14, "nearest_neighbours_A": {"S": [2.54, 2.54, 2.55], "Ta": [3.16]}, "guest_hirshfeld_moment_muB": 0.0, "guest_bader_charge_e": 0.49, "largest_move_of_a_sheet_atom_A": 0.07, "cell_moment_muB": {"rev-vdW-DF2": 0.0, "r²SCAN+rVV10": 0.15, "RPBE": 0.0}, "work_function_of_the_upper_face_eV": 5.5}, "top_of_the_path": {"height_A": 1.52, "nearest_neighbours_A": {"S": [2.28, 2.31], "Ta": [2.81, 3.1, 3.35]}, "guest_hirshfeld_moment_muB": 0.0, "guest_bader_charge_e": 0.21, "sheet_bonds_opened": ["S–Ta from 2.48 to 4.60 Å", "S–Ta from 2.48 to 4.00 Å", "S–Ta from 2.48 to 4.68 Å", "S–Ta from 2.48 to 4.59 Å"], "sheet_bonds_made": ["S–Ta from 5.31 to 2.94 Å", "S–Ta from 4.15 to 2.39 Å"], "largest_move_of_a_sheet_atom_A": 2.36, "cell_moment_muB": {"rev-vdW-DF2": 0.0, "r²SCAN+rVV10": 0.41, "RPBE": 0.0}, "work_function_of_the_upper_face_eV": 5.66, "energy_of_bending_the_sheet_alone_eV": 5.22}, "path": {"about": "From above to below, in rev-vdW-DF2, without the finer mesh. Energies count from the landing from above, and the images' include the smearing's entropy.", "steps": [{"minimum_eV": 0.0, "height_A": 3.14, "nearest_neighbours_A": {"S": [2.54, 2.54, 2.55], "Ta": [3.16]}}, {"hop": "climbed", "top_eV": 4.25, "images_height_A": [3.14, 2.52, 2.05, 1.52, 0.55, -0.56, -1.9, -2.21, -3.14], "images_eV": [0.0, 1.75, 3.83, 4.28, 4.16, 3.52, 2.98, 1.76, 0.0], "images_cell_moment_muB": [0, 0, 0, 0, 0, 0, 0, 0, 0]}, {"minimum_eV": 0.0, "height_A": -3.14, "nearest_neighbours_A": {"S": [2.54, 2.54, 2.55], "Ta": [3.16]}}], "higher_paths_tops_eV": [4.55]}, "structures": {"about": "Cartesian positions in Å, from rev-vdW-DF2, of the guest and of 24 of the sheet's atoms about its way.", "cell": [[13.302, 0.0, 0.0], [-6.651, 11.52, 0.0], [0.0, 0.0, 17.0]], "empty": ["Ta 0.00 1.92 0.00", "S 1.66 0.96 1.57", "S 1.66 0.96 -1.57", "S 0.00 3.84 1.57", "S 0.00 3.84 -1.57", "Ta 1.66 -0.96 0.00", "S 3.32 -1.92 1.56", "S 3.32 -1.92 -1.56", "Ta 3.31 1.92 0.00", "S -4.99 0.96 1.57", "S -4.99 0.96 -1.57", "Ta -3.32 -3.83 0.00", "S -1.67 -4.80 1.57", "S -1.67 -4.80 -1.56", "Ta -4.98 -0.96 0.00", "S -3.33 -1.92 1.57", "S -3.33 -1.92 -1.57", "Ta -3.33 1.92 0.00", "S -1.66 0.96 1.57", "S -1.66 0.96 -1.57", "Ta -0.01 -3.83 0.00", "Ta -1.67 -0.96 0.00", "S 0.00 -1.92 1.57", "S 0.00 -1.92 -1.57"], "landing_from_above": ["Ag -1.66 -0.97 3.15", "Ta 0.06 1.91 0.00", "S 1.67 0.96 1.60", "S 1.67 0.96 -1.60", "S 0.00 3.84 1.55", "S 0.00 3.84 -1.56", "Ta 1.69 -0.90 0.00", "S 3.33 -1.93 1.55", "S 3.32 -1.93 -1.56", "Ta 3.31 1.90 0.00", "S -5.00 0.96 1.60", "S -5.00 0.96 -1.60", "Ta -3.30 -3.89 0.00", "S -1.66 -4.81 1.60", "S -1.66 -4.81 -1.60", "Ta -5.01 -0.90 0.00", "S -3.38 -1.96 1.55", "S -3.34 -1.93 -1.52", "Ta -3.38 1.91 0.00", "S -1.66 1.03 1.56", "S -1.66 0.98 -1.53", "Ta -0.03 -3.90 0.00", "Ta -1.66 -0.95 -0.02", "S 0.06 -1.95 1.55", "S 0.01 -1.93 -1.52"], "top_of_the_path": ["Ag -0.76 -0.76 1.83", "Ta -0.11 1.91 -0.07", "S 1.63 0.96 1.52", "S 1.60 0.90 -1.52", "S -0.03 3.79 1.52", "S 0.10 3.83 -1.59", "Ta 1.77 -1.12 0.08", "S 3.66 -1.93 1.46", "S 3.33 -1.88 -1.64", "Ta 3.34 1.95 -0.09", "S -5.06 1.02 1.08", "S -5.02 1.28 -2.15", "Ta -3.28 -3.98 0.54", "S -1.43 -4.92 1.77", "S -1.69 -4.60 -1.29", "Ta -5.28 -0.64 -0.85", "S -3.24 -2.59 2.78", "S -3.18 -1.81 -0.66", "Ta -3.28 2.08 -0.37", "S -2.05 1.16 1.71", "S -1.65 0.94 -1.65", "Ta 0.21 -3.78 0.14", "Ta -3.54 -0.79 1.43", "S 0.81 -2.39 2.08", "S -0.01 -1.89 -1.29"]}, "run_times": ["relaxation with rev-vdW-DF2 in our DFT code (3 atoms): 9 s on 8 vCPUs (AMD EPYC).", "starting structures, relaxed by the learned potential PET-MAD-S 1.6 (48 atoms): 29 s on 4 vCPUs (AMD EPYC).", "rev-vdW-DF2 relaxations in our DFT code, with searches for lower electronic states, 6 runs (48 to 49 atoms): 63 to 167 s each on 16 vCPUs (AMD EPYC).", "a search for resting places and paths, by the learned potential PET-MAD-S 1.6 (49 atoms): 614 s on 8 vCPUs (AMD EPYC).", "rev-vdW-DF2 climbing elastic band in our DFT code, with a search for lower electronic states at its top, 2 runs (49 atoms): 587 to 621 s each on 16 vCPUs (AMD EPYC).", "single points in our DFT code, with searches for lower electronic states, by rev-vdW-DF2, r²SCAN+rVV10, RPBE, 5 runs (1 to 49 atoms): 47 to 2,464 s each on 16 vCPUs (AMD EPYC, Intel Xeon 6975P-C).", "single points in our DFT code, with searches for lower electronic states, by rev-vdW-DF2 (48 atoms): 100 s on 16 vCPUs (AMD EPYC).", "rev-vdW-DF2 relaxation of the solid metal in our DFT code (1 atoms): 14 s on 8 vCPUs (AMD EPYC)."]}